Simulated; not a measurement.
{"material": "amorphous SiO₂/largely crystalline HfO₂ with an oxide layer of 75% Be and 25% In", "family": "dipole layers between amorphous silica and largely crystalline hafnia", "design": {"dopant": "In", "codopant": "Be", "share": 75}, "added_cations_1e14_per_cm2": {"Be": 5.44, "In": 1.81}, "method": "Learned potentials made this structure. NEP89 quenched the two films, and PET-MAD relaxed them, and then, with every mass set to 25 u, melted the middle of the stack at 5000 K, held it at 3200 K for 4.5 ps, cooled it to 1400 K in 9 ps and then to 100 K, and relaxed it. r²SCAN at 500 eV (PAW, Γ point, dipole correction) then relaxed it for up to 12 steps, towards 0.12 eV/Å. Atoms tagged 0 stayed where the potentials put them, and those tagged 2 moved as one body. The undoped stacks' and crystalline oxides' values were calculated beforehand in the DFT code, with the same PAW files. A threshold shift is the vacuum step of a blank, which is the same stack with a layer of HfO₂, less this stack's.", "check_against_measurements": "This method missed its check: for six elements, differences between mean shifts were 0.32 V off, where 0.25 was allowed and predicting no change gives 0.44. That supports a large change's direction, and not its size. The other quantities are unchecked. No measured shift was compared for Be. No measured shift was compared for In.", "limits": "There is no silicon channel, gate metal or fixed charge, and the layer was put at the interface by hand. The potentials have no explicit long-range electrostatics. PET-MAD's energies favour large dipoles more than r²SCAN's do, so it probably exaggerates differences between layers. The slab's free faces can set its gap. The melt's height is fixed by an assumed volume for each oxide, which the added thickness mostly repeats.", "note": "This is one small glass. Its step scatters from glass to glass by 0.6 to 1.2 V, depending on the layer, so only the mean of many is a prediction. A state's shares are as the DFT code divides it among the atoms, and another division would give other shares.", "zero_of_the_shifts": "The blank only adds HfO₂ to HfO₂, which should shift nothing, yet its vacuum step lies 0.26 ± 0.05 V from that of the stack with no layer, for an unknown cause. So the zero of these shifts is unsure by about that much, and those from the blank were mostly more negative than the measured ones.", "threshold_shift_of_all_cells_V": {"mean": 0.143, "standard_error": 0.076, "cells": 128, "mean_from_the_stack_with_no_layer": 0.407}, "r2SCAN": {"vacuum_step_hafnia_less_silica_eV": -2.342, "slab_gap_eV": 3.627, "highest_filled_state_shares": {"O": 0.95, "Si": 0.03, "Hf": 0.0, "Be": 0.02, "In": 0.0}, "lowest_empty_state_shares": {"O": 0.51, "Si": 0.0, "Hf": 0.35, "Be": 0.0, "In": 0.13}, "threshold_shift_V": 0.646, "largest_force_left_eV_per_angstrom": 0.078, "dopants": {"Be": {"effective_coordination_number": 3.13, "oxygen_bond_angstrom": 1.587, "share_of_its_oxygens_on_Si": 0.67, "share_of_its_oxygens_on_Hf": 0.53}, "In": {"effective_coordination_number": 4.98, "oxygen_bond_angstrom": 2.125, "share_of_its_oxygens_on_Si": 0.0, "share_of_its_oxygens_on_Hf": 1.0}}, "Si_O_Si_bridges": 40, "oxygens_on_one_Si": 16, "O_O_bonds": 0}, "structure_from_the_learned_potentials": {"cell_angstrom": [10.5, 10.5, 28.0], "elements": "O O O O O Si Si O O O O O O O Si O O Si O O O Si Si Si Si O O Si O O O Si O Si O O O O O O O Si O O O Si O Si O O Si Si O O Si O Si O O Si Si O O O Si O Si O O Si O Si O O O O Hf Hf O Hf Hf O O O O O O O O Hf O O Hf Hf O Hf O Hf Hf O O O Hf O Hf Hf O Hf O Hf O O O O Hf O Hf Hf O Hf O Hf O Hf O O O O O O O O O O O O O O O Hf Hf Hf O O O Be O Be In Be O In O O O Be O O Be O Be", "tags": "00010000110000011110000101110100111110010010011010111110110100111001111021121221221111122221212221111121122211212212122211121112221211222121211211111111111111111", "positions_angstrom": [[8.595, 2.858, 5.253], [7.49, 2.323, 7.564], [4.572, 2.184, 7.848], [3.3, 5.579, 10.125], [8.938, 7.068, 8.505], [7.246, 3.088, 6.154], [4.482, 1.883, 6.259], [7.182, 4.684, 6.437], [4.323, 6.958, 12.217], [4.506, 0.23, 9.703], [0.291, 10.341, 7.918], [3.583, 8.041, 5.801], [9.866, 8.601, 6.212], [5.073, 6.066, 6.366], [10.054, 2.414, 5.856], [0.72, 2.704, 10.389], [1.979, 0.278, 10.067], [4.595, 1.848, 9.41], [9.316, 10.083, 14.887], [5.875, 2.416, 5.574], [7.478, 7.368, 6.403], [3.532, 6.531, 6.405], [8.811, 2.454, 8.486], [3.125, 6.876, 11.147], [6.568, 6.095, 6.94], [9.017, 3.729, 9.466], [3.178, 8.384, 10.4], [0.297, 10.356, 14.326], [2.935, 6.519, 7.926], [3.268, 2.559, 9.99], [10.207, 0.818, 5.518], [3.209, 9.513, 6.389], [2.831, 3.373, 14.333], [9.796, 9.008, 11.882], [2.62, 4.314, 16.895], [0.352, 9.857, 12.752], [9.008, 1.142, 9.38], [2.65, 5.409, 5.592], [6.499, 6.269, 8.561], [5.874, 2.538, 10.109], [4.184, 0.282, 6.014], [2.167, 3.931, 6.133], [0.815, 5.268, 9.469], [8.343, 9.506, 8.03], [10.048, 2.59, 7.466], [7.621, 6.837, 9.622], [3.55, 0.885, 14.396], [9.527, 10.202, 8.928], [7.821, 5.859, 10.837], [0.786, 3.398, 5.429], [2.396, 1.871, 13.847], [4.09, 7.615, 15.396], [9.884, 9.352, 10.294], [5.69, 9.415, 12.441], [2.024, 1.801, 10.685], [2.064, 4.099, 7.767], [3.176, 9.755, 9.557], [4.41, 8.32, 16.831], [1.741, 9.798, 5.794], [10.426, 4.117, 10.211], [8.673, 8.107, 7.236], [3.147, 9.31, 7.991], [1.7, 6.682, 11.83], [8.271, 9.312, 12.415], [6.976, 9.476, 11.414], [3.262, 2.797, 5.728], [2.335, 5.307, 8.838], [7.071, 8.322, 10.271], [7.115, 0.537, 11.015], [6.642, 2.045, 11.447], [9.819, 7.402, 12.276], [0.245, 10.005, 6.328], [3.94, 2.71, 22.68], [5.099, 2.642, 19.041], [2.603, 2.753, 18.933], [1.499, 2.709, 22.741], [9.094, 1.135, 18.632], [2.648, 4.459, 22.315], [9.148, 7.958, 20.726], [1.069, 9.919, 17.206], [0.06, 6.208, 21.216], [9.189, 9.714, 22.676], [4.977, 6.182, 19.076], [0.096, 4.424, 16.95], [8.122, 7.558, 14.566], [5.092, 9.598, 19.079], [1.338, 9.574, 15.294], [9.188, 2.713, 22.679], [6.747, 2.711, 22.733], [2.647, 0.958, 22.314], [6.428, 0.961, 20.915], [5.635, 1.798, 12.734], [7.894, 4.46, 22.308], [3.959, 4.368, 18.586], [1.499, 9.707, 22.739], [0.062, 2.71, 21.21], [9.151, 0.967, 20.723], [7.198, 5.765, 15.068], [3.759, 0.9, 18.567], [2.822, 6.548, 15.58], [0.894, 1.419, 14.359], [10.186, 9.81, 18.976], [2.647, 7.957, 22.316], [10.396, 1.148, 17.119], [4.059, 4.634, 15.24], [5.31, 6.211, 21.206], [6.424, 4.461, 20.916], [7.895, 7.96, 22.308], [7.555, 0.342, 17.796], [1.281, 2.724, 17.459], [3.9, 0.961, 20.729], [0.421, 7.889, 17.13], [6.748, 6.211, 22.732], [3.941, 9.713, 22.686], [1.28, 6.096, 17.071], [3.899, 7.965, 20.729], [3.781, 7.87, 18.738], [7.897, 0.961, 22.306], [1.176, 0.96, 20.925], [0.063, 9.708, 21.21], [10.184, 6.114, 18.975], [9.084, 4.486, 18.319], [8.006, 5.161, 16.769], [5.31, 2.71, 21.207], [5.102, 4.092, 16.87], [7.916, 2.84, 18.304], [2.54, 9.534, 18.578], [1.174, 4.461, 20.929], [1.501, 6.208, 22.747], [3.943, 6.211, 22.683], [6.493, 1.886, 14.997], [6.748, 9.711, 22.734], [2.374, 1.066, 17.078], [2.492, 6.298, 18.568], [9.145, 4.466, 20.724], [3.897, 4.465, 20.726], [9.189, 6.21, 22.688], [10.381, 2.844, 19.039], [1.176, 7.955, 20.927], [5.381, 0.318, 14.178], [5.309, 9.712, 21.21], [6.274, 9.461, 17.258], [5.014, 0.715, 17.017], [6.426, 7.962, 20.917], [2.331, 1.757, 12.25], [4.695, 8.257, 12.837], [5.259, 6.489, 15.223], [0.294, 6.221, 11.826], [9.245, 7.948, 18.534], [8.732, 6.896, 13.296], [7.453, 7.979, 17.702], [6.35, 2.34, 17.045], [5.858, 4.28, 14.296], [8.263, 5.426, 13.414], [6.658, 9.599, 15.273], [8.282, 4.761, 11.915], [4.179, 8.712, 14.246], [10.046, 4.817, 11.624], [6.38, 2.897, 13.757], [7.552, 3.2, 12.131], [8.118, 9.13, 14.769]]}, "structure_after_r2SCAN": {"cell_angstrom": [10.5, 10.5, 28.0], "elements": "O O O O O Si Si O O O O O O O Si O O Si O O O Si Si Si Si O O Si O O O Si O Si O O O O O O O Si O O O Si O Si O O Si Si O O Si O Si O O Si Si O O O Si O Si O O Si O Si O O O O Hf Hf O Hf Hf O O O O O O O O Hf O O Hf Hf O Hf O Hf Hf O O O Hf O Hf Hf O Hf O Hf O O O O Hf O Hf Hf O Hf O Hf O Hf O O O O O O O O O O O O O O O Hf Hf Hf O O O Be O Be In Be O In O O O Be O O Be O Be", "tags": "00010000110000011110000101110100111110010010011010111110110100111001111021121221221111122221212221111121122211212212122211121112221211222121211211111111111111111", "positions_angstrom": [[8.595, 2.858, 5.253], [7.49, 2.323, 7.564], [4.572, 2.184, 7.848], [3.316, 5.532, 10.115], [8.938, 7.068, 8.505], [7.246, 3.088, 6.154], [4.482, 1.883, 6.259], [7.182, 4.684, 6.437], [4.403, 6.901, 12.152], [4.549, 0.189, 9.698], [0.291, 10.341, 7.918], [3.583, 8.041, 5.801], [9.866, 8.601, 6.212], [5.073, 6.066, 6.366], [10.054, 2.414, 5.856], [0.776, 2.708, 10.255], [2.007, 0.258, 10.014], [4.643, 1.806, 9.395], [9.369, 9.968, 14.844], [5.875, 2.416, 5.574], [7.478, 7.368, 6.403], [3.532, 6.531, 6.405], [8.811, 2.454, 8.486], [3.166, 6.835, 11.13], [6.568, 6.095, 6.94], [9.026, 3.735, 9.456], [3.198, 8.357, 10.4], [0.335, 10.273, 14.264], [2.935, 6.519, 7.926], [3.351, 2.524, 10.04], [10.207, 0.818, 5.518], [3.209, 9.513, 6.389], [2.831, 3.318, 14.205], [9.809, 8.946, 11.854], [2.668, 4.169, 16.755], [0.375, 9.812, 12.688], [9.023, 1.147, 9.385], [2.65, 5.409, 5.592], [6.499, 6.269, 8.561], [5.962, 2.465, 10.052], [4.184, 0.282, 6.014], [2.167, 3.931, 6.133], [0.81, 5.309, 9.459], [8.343, 9.506, 8.03], [10.048, 2.59, 7.466], [7.644, 6.796, 9.612], [3.564, 0.843, 14.288], [9.527, 10.202, 8.928], [7.87, 5.812, 10.822], [0.786, 3.398, 5.429], [2.386, 1.809, 13.769], [4.105, 7.504, 15.259], [9.872, 9.327, 10.279], [5.706, 9.374, 12.386], [2.043, 1.78, 10.615], [2.064, 4.099, 7.767], [3.207, 9.728, 9.548], [4.459, 8.17, 16.704], [1.741, 9.798, 5.794], [10.456, 4.106, 10.165], [8.673, 8.107, 7.236], [3.147, 9.31, 7.991], [1.766, 6.625, 11.863], [8.287, 9.225, 12.434], [7.014, 9.416, 11.399], [3.262, 2.797, 5.728], [2.335, 5.307, 8.838], [7.101, 8.268, 10.268], [7.199, 0.464, 10.995], [6.703, 1.965, 11.395], [9.86, 7.337, 12.227], [0.245, 10.005, 6.328], [3.977, 2.529, 22.531], [5.151, 2.47, 18.892], [2.657, 2.586, 18.776], [1.535, 2.528, 22.592], [9.139, 0.967, 18.489], [2.685, 4.278, 22.166], [9.185, 7.777, 20.578], [1.104, 9.742, 17.082], [0.096, 6.027, 21.068], [9.226, 9.533, 22.528], [5.024, 6.004, 18.934], [0.143, 4.251, 16.81], [8.165, 7.458, 14.498], [5.138, 9.439, 18.928], [1.396, 9.443, 15.173], [9.225, 2.532, 22.53], [6.784, 2.53, 22.585], [2.684, 0.777, 22.165], [6.464, 0.78, 20.767], [5.663, 1.718, 12.652], [7.931, 4.279, 22.159], [3.997, 4.209, 18.432], [1.535, 9.526, 22.59], [0.098, 2.529, 21.062], [9.187, 0.786, 20.574], [7.238, 5.674, 14.985], [3.811, 0.721, 18.406], [2.844, 6.434, 15.446], [0.919, 1.341, 14.364], [10.214, 9.624, 18.837], [2.684, 7.776, 22.168], [10.447, 0.972, 16.997], [4.108, 4.529, 15.097], [5.346, 6.03, 21.058], [6.46, 4.28, 20.768], [7.931, 7.779, 22.16], [7.578, 0.185, 17.697], [1.334, 2.55, 17.308], [3.937, 0.78, 20.58], [0.456, 7.713, 16.975], [6.784, 6.03, 22.583], [3.977, 9.532, 22.537], [1.322, 5.926, 16.902], [3.936, 7.784, 20.581], [3.823, 7.697, 18.591], [7.934, 0.78, 22.157], [1.213, 0.779, 20.776], [0.1, 9.527, 21.061], [10.24, 5.947, 18.846], [9.142, 4.324, 18.181], [8.054, 5.056, 16.682], [5.347, 2.529, 21.059], [5.145, 3.953, 16.735], [7.984, 2.679, 18.16], [2.58, 9.344, 18.443], [1.211, 4.28, 20.78], [1.537, 6.027, 22.598], [3.98, 6.03, 22.534], [6.585, 1.789, 14.886], [6.785, 9.53, 22.586], [2.419, 0.882, 16.959], [2.532, 6.147, 18.404], [9.182, 4.286, 20.575], [3.933, 4.284, 20.578], [9.226, 6.029, 22.539], [10.44, 2.667, 18.902], [1.212, 7.774, 20.779], [5.398, 0.263, 14.108], [5.346, 9.53, 21.062], [6.319, 9.309, 17.101], [5.054, 0.568, 16.832], [6.462, 7.781, 20.769], [2.214, 1.693, 12.192], [4.724, 8.218, 12.761], [5.282, 6.39, 15.067], [0.357, 6.164, 11.788], [9.282, 7.763, 18.373], [8.783, 6.792, 13.243], [7.474, 7.825, 17.564], [6.4, 2.212, 16.922], [5.912, 4.175, 14.195], [8.335, 5.318, 13.374], [6.701, 9.496, 15.126], [8.338, 4.684, 11.869], [4.17, 8.646, 14.155], [10.107, 4.753, 11.61], [6.471, 2.813, 13.649], [7.602, 3.112, 12.111], [8.157, 9.043, 14.609]]}, "run_times": ["melt and quench of 2 cells with the learned potential PET-MAD, 64 runs (161 atoms): 4,097 to 6,039 s each on 4 vCPUs (AMD EPYC).", "r²SCAN relaxation, 128 runs (161 atoms): 120 to 942 s each on 16 vCPUs (AMD EPYC, Intel Xeon).", "HSE06 single point, 4 runs (161 atoms): 430 to 622 s each on 16 vCPUs (AMD EPYC)."]}